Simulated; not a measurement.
{"formula": "TaPt6In", "space_group": "P4/mmm", "property": "relaxed structure and formation energy", "method": {"name": "r²SCAN", "program": "our DFT code", "known_error": "On alloys and other crystals with few anions or none in our tests, it missed measured formation enthalpies by 0.05 eV per atom and volumes by 1.5% on average. Its competing phases and elements may have used one too. Put on one zero, their energies agreed within 0.13 meV per atom in nine of ten, but about one magnetic run in fifty ended in another state."}, "notes": ["A learned potential took the relaxation's first steps, and DFT finished it. No distortion of lower symmetry was looked for, except any that an order of spins or orbitals brings, so the crystal may be unstable against one.", "The values with spin–orbit coupling rest on a further run, with no atom moved. All the others leave it out. In our tests on six compounds, our DFT code and VASP differed by 0.01 eV per atom on average in the coupling's effect on the formation energy.", "The hull is built from a list of measured and predicted phases of these elements, in the same method. Most of those were relaxed by a learned potential and then loosely by DFT, which in a few left the potential's cell as it was.", "In our tests the cohesive energies of 22 transition metals missed by 0.4 eV per atom on average, and a compound carries its elements' errors in proportion.", "The states at the Fermi level are averaged over about 0.1 eV.", "A label such as Pt1 counts that element's sites, in the structure's order.", "The formation energy is relative to bcc Ta, fcc Pt and tetragonal In.", "Our list of phases has no other structure of this formula, so none was compared."], "values": {"formation_energy_eV_per_atom": -0.658, "energy_above_hull_meV_per_atom": 0, "cohesive_energy_eV_per_atom": 6.21, "band_gap_eV": 0.0, "states_at_fermi_level_per_eV_per_atom": 0.14, "unenhanced_sommerfeld_coefficient_mJ_per_K2_per_mol_of_atoms": 0.33, "density_g_per_cm3": 19.13, "volume_Å3_per_atom": 15.91, "magnetic_order": "none", "formation_energy_with_spin_orbit_eV_per_atom": -0.63, "band_gap_with_spin_orbit_eV": 0.0, "states_at_fermi_level_with_spin_orbit_per_eV_per_atom": 0.14, "dimensions_of_bonding": 3, "is_polar": false, "nearest_neighbours_Å": {"Pt–Pt": 2.76, "Ta–Pt": 2.76, "Pt–In": 2.82}, "neighbours": {"Ta": "12 Pt (8 at 2.76 and 4 at 2.82 Å) [cuboctahedron]", "Pt1": "8 Pt at 2.76 Å and 4 Ta at 2.82 Å [cuboctahedron]", "Pt2": "4 In at 2.82 Å and 8 Pt at 2.89 Å [cuboctahedron]", "Pt3": "2 Ta at 2.76 Å, 8 Pt (2 at 2.76, 4 at 2.82 and 2 at 2.89 Å) and 2 In at 2.89 Å [cuboctahedron]", "In": "12 Pt (4 at 2.82 and 8 at 2.89 Å) [cuboctahedron]"}, "shortest_distances_of_other_pairs_Å": {"Ta–In": 3.99, "Ta–Ta": 3.99, "In–In": 3.99}, "lowest_mixture_of_other_formulas": [{"formula": "TaPt9In2", "space_group": "P4/mmm", "share_of_atoms": 0.75, "formation_energy_eV_per_atom": -0.595, "structure_is_from": "Alexandria"}, {"formula": "TaPt3", "space_group": "P2_1/m", "share_of_atoms": 0.25, "formation_energy_eV_per_atom": -0.769, "structure_is_from": "the Materials Project"}], "energy_above_that_mixture_meV_per_atom": -19}, "structure": {"cell": {"a": 3.994, "c": 7.979}, "sites": [["Ta", "1a", 0, 0, 0], ["Pt", "1c", 0.5, 0.5, 0], ["Pt", "1d", 0.5, 0.5, 0.5], ["Pt", "4i", 0, 0.5, 0.2382], ["In", "1b", 0, 0, 0.5]], "relaxed_in": "r²SCAN", "before_relaxation": {"source": "a calculated one from the Alexandria database", "space_group": "P4/mmm", "cell": {"a": 4.026, "c": 8.043}, "sites": [["Ta", "1a", 0, 0, 0], ["Pt", "1c", 0.5, 0.5, 0], ["Pt", "1d", 0.5, 0.5, 0.5], ["Pt", "4i", 0, 0.5, 0.2379], ["In", "1b", 0, 0, 0.5]]}}, "notes_on_the_results": {"notes": ["The relaxed crystal is itself among the listed phases, one from Alexandria.", "No lower state came from starting with parallel spins.", "Its electrons could fill whole bands, but these overlap the next by at least 1.22 eV."]}, "run_times": {"relaxation_and_ground_state": ["The learned potential PET-MAD, first guess at the structure, which DFT may not use (8 atoms): 12 s on 4 vCPUs (AMD EPYC).", "Our DFT code, r²SCAN single point, 5 runs (8 atoms): from 8 s (294 k-points, light settings) to 13 s (648 k-points) on 4 vCPUs (AMD EPYC), summing to 53 s.", "Our DFT code, r²SCAN relaxation (8 atoms, 294 k-points, 5 steps): 15 s on 4 vCPUs (AMD EPYC).", "Our DFT code, r²SCAN single point with band energies (8 atoms, 384 k-points, bands at 178 k-points): 19 s on 4 vCPUs (AMD EPYC).", "Our DFT code, r²SCAN single point with density of states (8 atoms, 144 k-points, 1,152-point k-mesh for the density of states): 11 s on 4 vCPUs (AMD EPYC).", "Our DFT code, r²SCAN+SOC single point with density of states (8 atoms, 144 k-points, 1,152-point k-mesh for the density of states): 16 s on 16 vCPUs (AMD EPYC).", "Together these used 12 vCPU-minutes."]}}